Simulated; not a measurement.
{"formula": "Ti2ZnN", "space_group": "R-3m", "property": "relaxed structure and formation energy", "method": {"name": "r²SCAN", "program": "dft", "known_error": "On compounds other than oxides and halides in our tests, it missed measured formation enthalpies by 0.06 eV per atom and volumes by 1.6% on average. Its competing phases and elements may have used any of our builds. Put on one zero, their energies agreed within 0.13 meV per atom in nine of ten, but about one magnetic run in fifty ended in another state."}, "notes": ["A learned potential took the relaxation's first steps, and DFT finished it. No distortion of lower symmetry was looked for, except any that an order of spins or orbitals brings, so the crystal may be unstable against one.", "The hull is built from a list of measured and predicted phases of these elements, in the same method. Most of those were relaxed by a learned potential and then loosely by DFT, which in a few left the potential's cell as it was.", "In our tests the cohesive energies of 22 transition metals missed by 0.4 eV per atom on average, and a compound carries its elements' errors in proportion.", "The states at the Fermi level are averaged over about 0.1 eV.", "The formation energy is relative to ω-Ti (lower in r²SCAN than its usual form), hcp Zn and N₂ molecules."], "structure": {"cell": {"a": 2.995, "c": 19.947}, "sites": [["Ti", "6c", 0, 0, 0.2237], ["Zn", "3a", 0, 0, 0], ["N", "3b", 0, 0, 0.5]], "relaxed_in": "r²SCAN", "before_relaxation": {"source": "a calculated one from the Alexandria database", "space_group": "R-3m", "cell": {"a": 3.013, "c": 20.154}, "sites": [["Ti", "6c", 0, 0, 0.2232], ["Zn", "3a", 0, 0, 0], ["N", "3b", 0, 0, 0.5]]}}, "values": {"formation_energy_eV_per_atom": -1.136, "energy_above_hull_meV_per_atom": 41, "cohesive_energy_eV_per_atom": 5.04, "band_gap_eV": 0.0, "states_at_fermi_level_per_eV_per_atom": 0.61, "unenhanced_sommerfeld_coefficient_mJ_per_K2_per_mol_of_atoms": 1.44, "density_g_per_cm3": 5.63, "volume_Å3_per_atom": 12.92, "magnetic_order": "none", "dimensions_of_bonding": 3, "is_polar": false, "nearest_neighbours_Å": {"Ti–N": 2.07, "Ti–Zn": 2.79}, "neighbours": {"Ti": "3 N at 2.07 Å, 3 Zn at 2.79 Å and 9 Ti (3 at 2.86 and 6 at 3.00 Å)", "Zn": "6 Ti at 2.79 Å and 6 Zn at 3.00 Å [cuboctahedron]", "N": "6 Ti at 2.07 Å [NTi₆ octahedron]"}, "lowest_mixture_of_other_formulas": [{"formula": "Ti3Zn3N", "space_group": "Fd-3m", "share_of_atoms": 0.583, "formation_energy_eV_per_atom": -0.807, "structure_is_from": "the Materials Project"}, {"formula": "Ti6N5", "space_group": "C2/m", "share_of_atoms": 0.229, "formation_energy_eV_per_atom": -1.854, "structure_is_from": "Alexandria"}, {"formula": "Ti2N", "space_group": "P4_2/mnm", "share_of_atoms": 0.188, "formation_energy_eV_per_atom": -1.458, "structure_is_from": "the Materials Project"}], "energy_above_that_mixture_meV_per_atom": 33}, "notes_on_the_results": {"notes": ["Through its 3 N, Ti shares edges with 3 Ti, and corners with 9 Ti (Ti–N–Ti 93 to 180°). That count leaves out Zn.", "The crystal lies 41 meV per atom above another structure of this formula, one from the Materials Project in space group Cmcm. That structure has a formation energy of −1.177 eV per atom and 12.6 Å³ per atom, and is listed with 8 atoms in its primitive cell. On its own mesh of k-points, that structure's gap is zero in r²SCAN.", "No lower state came from starting with parallel or opposed spins."]}, "run_times": {"relaxation_and_ground_state": ["The learned potential PET-MAD, first guess at the structure, which DFT may not use (4 atoms): 13 s on 4 vCPUs (AMD EPYC).", "r²SCAN single point, 9 runs: from 5 s (4 atoms, 722 k-points, light settings) to 9 s (4 atoms, 722 k-points, spin-polarised, light settings) on 4 vCPUs (AMD EPYC), summing to 62 s.", "r²SCAN single point, 2 runs (8 atoms, 392 k-points, spin-polarised, light settings): 7 to 8 s each on 16 vCPUs (AMD EPYC).", "r²SCAN relaxation (4 atoms, 800 k-points, 8 steps): 11 s on 4 vCPUs (AMD EPYC).", "r²SCAN relaxation (4 atoms, 5,324 k-points, 6 steps): 14 s on 16 vCPUs (AMD EPYC).", "r²SCAN single point with band energies (4 atoms, 1,024 k-points, bands at 438 k-points): 10 s on 4 vCPUs (AMD EPYC).", "Together these used 14 vCPU-minutes."]}}